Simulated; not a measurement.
{"formula": "CoNi2Pt9", "space_group": "P4/mmm", "property": "electric field gradients and quadrupole couplings", "method": {"name": "r²SCAN", "program": "dft", "known_error": "These runs use the DFT code's usual PAW data, as the ground state did."}, "notes": ["The gradients are for atoms at rest. Vzz is the tensor's principal value of largest size. A coupling is the size of eQVzz/h, for the isotope's tabulated quadrupole moment Q (Stone, IAEA, INDC(NDS)-0833, 2021). A site's number counts its element's sites in the structure's order.", "Spin–orbit coupling is left out, which can move the gradients at and beside Pt. In our tests it moved some heavy elements' by next to nothing, and Bi's in Bi₂Se₃ by over half.", "The gradients are those of the magnetic state, whose order, uneven filling of the orbitals or slight distortion can give a site a gradient or an asymmetry that the structure's symmetry forbids. Where it makes a site's atoms differ, the largest is given. An NQR line leaves out the hyperfine field of that order, which would split it.", "The remaining notes are on the crystal's structure and ground state.", "r²SCAN puts the magnetic metals Cr, Fe and Co too low in energy beside many of their compounds, so one that has been made can seem unstable, most of all where that element is among its competing phases.", "r²SCAN can give a metal moments that are too large, or that the real one lacks, and can choose the wrong order."], "caution": "Some of these results are doubtful; see the notes after them.", "structure": {"cell": {"a": 3.858, "c": 11.573}, "sites": [["Co", "1a", 0, 0, 0], ["Ni", "2g", 0, 0, 0.3363], ["Pt", "1c", 0.5, 0.5, 0], ["Pt", "2e", 0, 0.5, 0.5], ["Pt", "2h", 0.5, 0.5, 0.3331], ["Pt", "4i", 0, 0.5, 0.1671]], "relaxed_in": "r²SCAN", "starting_structure": "a calculated one from the Alexandria database"}, "values": {"sites": {"Co": {"Vzz_1e21_V_per_m2": -1.11, "asymmetry": 0.0, "isotope": "59Co", "quadrupole_coupling_size_MHz": 11.3, "highest_NQR_line_MHz": 2.43}, "Ni": {"Vzz_1e21_V_per_m2": null}, "Pt1": {"Vzz_1e21_V_per_m2": -6.28, "asymmetry": 0.0, "Vzz_axis": "along c"}, "Pt2": {"Vzz_1e21_V_per_m2": -5.14, "asymmetry": 0.02, "Vzz_axis": "at right angles to c"}, "Pt3": {"Vzz_1e21_V_per_m2": -4.7, "asymmetry": 0.0, "Vzz_axis": "along c"}, "Pt4": {"Vzz_1e21_V_per_m2": -5.3, "asymmetry": 0.02, "Vzz_axis": "at right angles to c"}}}, "ground_state": {"method": "r²SCAN", "program": "dft", "energy_above_hull_meV_per_atom": 10, "magnetic_order": "ferromagnetic"}, "notes_on_the_results": {"notes": ["In 10²¹ V/m², Vzz comes out as −0.37 (asymmetry 0.00) at Ni. That isn't given as a value, since it changes much with the k-points.", "At Pt3, a coarser mesh of k-points changes the gradient by 5%.", "By Löwdin's projections in the DFT code, Pt1's d orbitals hold 8.98 electrons, and dxy + dx²−y² − (dxz + dyz)/2 − dz² is +0.09, with z along the axis of Vzz; Pt2's d orbitals hold 8.96 electrons, and dxy + dx²−y² − (dxz + dyz)/2 − dz² is +0.06, with z along the axis of Vzz; Pt4's d orbitals hold 8.97 electrons, and dxy + dx²−y² − (dxz + dyz)/2 − dz² is +0.09, with z along the axis of Vzz. These counts move charge from anions to cations, so they compare only between sites with like neighbours, and to about 0.03 electron. A positive imbalance makes Vzz more positive, but uneven p orbitals, which aren't counted, often outweigh it.", "The gradient at Pt1, Pt2, Pt3 and Pt4 is what is left of large parts that cancel.", "At Co, a coarser mesh of k-points may change the gradient by up to a quarter, or by 0.04 × 10²¹ V/m² where it is small.", "We haven't compared a gradient at Pt1, Pt2, Pt3 and Pt4 with measurement, so the known error doesn't cover it."]}, "run_times": {"this_property": ["r²SCAN single point with electric field gradients, 3 runs (12 atoms, 1,152 k-points, spin-polarised): 69 s to 2.2 min each on 16 vCPUs (Intel Xeon), summing to 5.5 min.", "r²SCAN search for the lowest filling of the orbitals with electric field gradients (12 atoms, 1,152 k-points, spin-polarised): 3.0 min on 16 vCPUs (Intel Xeon).", "r²SCAN single point with electric field gradients on a coarser k-mesh as a check (12 atoms, 486 k-points, spin-polarised): 1.8 min on 4 vCPUs (Intel Xeon).", "r²SCAN single point (12 atoms, 1,024 k-points, spin-polarised): 99 s on 16 vCPUs (AMD EPYC).", "Together these used 2.8 vCPU-hours."]}}